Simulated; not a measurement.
{"formula": "Sr2MnRh3As4", "space_group": "P-4m2", "property": "electric field gradients and quadrupole couplings", "method": {"name": "r²SCAN", "program": "dft", "known_error": "In our tests on 74 crystals, none a known magnet or with a U, 83 quadrupole couplings lay typically 10% from the measured ones, but small ones can be far off, and in four salts with nearly degenerate d orbitals Fe's Mössbauer splittings were mostly 1.6 to 3 times too large."}, "notes": ["The gradients are for atoms at rest. Vzz is the tensor's principal value of largest size. A coupling is the size of eQVzz/h, for the isotope's tabulated quadrupole moment Q (Stone, IAEA, INDC(NDS)-0833, 2021). A site's number counts its element's sites in the structure's order.", "The remaining notes are on the crystal's structure and ground state.", "r²SCAN can give a metal moments that are too large, or that the real one lacks, and can choose the wrong order."], "structure": {"cell": {"a": 4.349, "c": 10.158}, "sites": [["Sr", "2g", 0, 0.5, 0.2579], ["Mn", "1a", 0, 0, 0], ["Rh", "1b", 0.5, 0.5, 0], ["Rh", "2g", 0, 0.5, 0.6123], ["As", "1c", 0.5, 0.5, 0.5], ["As", "1d", 0, 0, 0.5], ["As", "2g", 0, 0.5, 0.863]], "relaxed_in": "r²SCAN", "starting_structure": "a calculated one from the Alexandria database"}, "values": {"sites": {"Sr": {"Vzz_1e21_V_per_m2": -0.86, "asymmetry": 0.05, "isotope": "87Sr", "quadrupole_coupling_size_MHz": 6.37, "highest_NQR_line_MHz": 1.06}, "Mn": {"Vzz_1e21_V_per_m2": 1.66, "asymmetry": 0.46, "isotope": "55Mn", "quadrupole_coupling_size_MHz": 13.3, "highest_NQR_line_MHz": 3.83}, "Rh1": {"Vzz_1e21_V_per_m2": null}, "Rh2": {"Vzz_1e21_V_per_m2": -5.0, "asymmetry": 0.45}, "As1": {"Vzz_1e21_V_per_m2": -9.84, "asymmetry": 0.01, "Vzz_axis": "along c", "isotope": "75As", "quadrupole_coupling_size_MHz": 74.0, "highest_NQR_line_MHz": 37.0}, "As2": {"Vzz_1e21_V_per_m2": -11.6, "asymmetry": 0.05, "Vzz_axis": "along c", "isotope": "75As", "quadrupole_coupling_size_MHz": 87.5, "highest_NQR_line_MHz": 43.8}, "As3": {"Vzz_1e21_V_per_m2": -6.47, "asymmetry": 0.19, "Vzz_axis": "at right angles to c", "isotope": "75As", "quadrupole_coupling_size_MHz": 48.7, "highest_NQR_line_MHz": 24.5}}}, "ground_state": {"method": "r²SCAN", "program": "dft", "energy_above_hull_meV_per_atom": 76, "magnetic_order": "antiferromagnetic"}, "notes_on_the_results": {"notes": ["In 10²¹ V/m², Vzz comes out as +0.24 (asymmetry 0.35) at Rh1. That isn't given as a value, since it changes much with the k-points.", "By Löwdin's projections, As1's p orbital along the axis of Vzz holds 1.28 electrons, and the two across it 1.09 each on average; As2's p orbital along the axis of Vzz holds 1.29 electrons, and the two across it 1.07 each on average; As3's p orbital along the axis of Vzz holds 1.36 electrons, and the two across it 1.24 each on average. These counts move charge from anions to cations, so they compare only between sites with like neighbours, and to about 0.03 electron. In our tests such counts followed large changes of a gradient, but not always those of about 10%.", "At Sr, Mn and Rh2, a coarser mesh of k-points may change the gradient by up to a quarter, or by 0.04 × 10²¹ V/m² where it is small.", "The gradients are those of the magnetic state, whose order, uneven filling of the orbitals or slight distortion can give a site a gradient or an asymmetry that the structure's symmetry forbids. Where it makes a site's atoms differ, the largest is given. Vzz runs from −6.47 to −5.66 at As3 and from −5.00 to −4.09 at Rh2. An NQR line leaves out the hyperfine field of that order, which would split it."]}, "run_times": {"this_property": ["r²SCAN single point with electric field gradients, 2 runs (20 atoms, spin-polarised): 62 s (240 k-points) and 2.1 min (540 k-points) on 16 vCPUs (AMD EPYC).", "r²SCAN single point (20 atoms, 240 k-points, spin-polarised): 91 s on 16 vCPUs (AMD EPYC).", "Together these used 74 vCPU-minutes."]}}